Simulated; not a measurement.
{"formula": "Ag2SnSiTe4", "space_group": "Fmm2", "property": "second-order optical susceptibility", "method": {"name": "r²SCAN perturbation theory to third order, for the electrons at low frequency with the ions held, on the structure from r²SCAN+rVV10", "program": "The DFT code, with our own scripts for the figures over directions", "known_error": "The error of these figures isn't known, since our tests against measurement counted no such run."}, "notes": ["The response has local fields but no excitons, and keeps r²SCAN's own gap, which is about 0.5 eV on its k-mesh, though a mesh can miss the band edges.", "Where a cation has a lone pair, as Pb, Bi and Sn can, r²SCAN can greatly overstate the polar distortion, as it did in PbTiO₃ and Sn₂P₂S₆.", "The values leave out spin–orbit coupling.", "The remaining notes are on the crystal's structure and ground state.", "r²SCAN+rVV10 puts Cu's and Ag's filled d levels too high, so such a compound's gap is typically 0.6 to 1.1 eV too narrow, and can close."], "caution": "Some of these results are doubtful; see the notes after them.", "structure": {"cell": {"a": 8.393, "b": 10.128, "c": 11.712}, "sites": [["Ag", "8b", 0.25, 0.25, 0], ["Sn", "4a", 0, 0, 0.2207], ["Si", "4a", 0, 0, 0.7647], ["Te", "8c", 0, 0.2112, 0.6557], ["Te", "8d", 0.2421, 0, 0.8972]], "relaxed_in": "r²SCAN+rVV10", "starting_structure": "a calculated one from the Alexandria database"}, "values": {"powder_d_pm_per_V": null, "largest_d_with_pump_and_harmonic_polarised_alike_pm_per_V": null}, "ground_state": {"method": "r²SCAN+rVV10", "program": "dft", "energy_above_hull_meV_per_atom": 71, "magnetic_order": "none"}, "notes_on_the_results": {"notes": ["This run failed a check, so its figures are only in these notes, as calculated, and aren't given as values. In r²SCAN+rVV10 the least direct gap is only 0.50 eV, under our limit of 0.7 eV, below which a response of third order depends strongly on the gap, and may not be converged.", "d = χ⁽²⁾/2 in pm/V, with x, y and z along a, b and c: d₃₂ = −268, d₃₁ = +78.1, d₃₃ = +59.4, and symmetry gives the rest.", "Kurtz and Perry's root mean square over orientations, as for a powder, is 171 pm/V. With the pump and its harmonic polarised alike, d reaches 299 pm/V, at θ = 56° from z and φ = 90° from x.", "The electrons' refractive index at low frequency is 3.074 for light polarised along a, 4.456 along b and 3.070 along c. Miller's ratio, the powder's d over the cube of the mean susceptibility of 11.9, is 0.101 pm/V. The run bounds its own numerical error at 0.16 pm/V in an entry of d."]}, "run_times": {"this_property": ["r²SCAN DFPT Raman tensors and χ⁽²⁾ with their ground state (8 atoms, 4×4×4 k-mesh, 9×9×9 k-mesh for the density and further k-points of its own for the field's response): 13 min on 16 vCPUs (AMD EPYC)."]}}